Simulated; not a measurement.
{"material": "BiTeCl on InSe", "family": "stacked monolayers of unlike semiconductors", "design": {"first": "InSe", "second": "BiTeCl"}, "what": "The band offsets of one monolayer on another. The barrier for an electron is the second sheet's conduction edge less the first's, and for a hole the first's valence edge less the second's. Where a sheet's two faces are of different elements, the one named last faces the other sheet. A polar sheet's free structure may be given either way up. No sheet's stability was tested. Structures are Cartesian, in Å.", "method": "The programs are VASP 6.6.1 (our patched build r9) and our DFT code, both without spin polarisation. Each free sheet is relaxed in r²SCAN+rVV10 in VASP, within its structure type, after a rough relaxation in PBEsol. Its band edges against the vacuum are from HSE06 in VASP, plus a shift by spin–orbit coupling. Its r²SCAN edges, which are given for comparison, are also VASP's, without the coupling. For InSe, the spin–orbit shift is from r²SCAN in VASP. For BiTeCl, the spin–orbit shift is the difference between HSE06's bands with and without the coupling, in our DFT code. That sheet's bands are then interpolated onto a finer k-mesh, with the help of r²SCAN's bands with the coupling, also from our DFT code. The rise in the vacuum level across BiTeCl is from HSE06 in VASP, plus what the coupling adds to it in our DFT code's HSE06. A slightly strained common cell gives the spacing, the binding and the dipole that joining makes, which is added to the offsets. The stack is relaxed in r²SCAN+rVV10 in VASP, with no dipole correction, and then in our DFT code, with a dipole correction, to forces of 0.03 eV/Å. Its binding and dipole are from single points in r²SCAN+rVV10 in our DFT code, with a dipole correction and without spin–orbit coupling. The common cell stands for a twisted or incommensurate stack, on which the spacing and binding depend. The sheets' mixing of states and screening of each other are left out, as are excitons, and an alloy is one ordered cell. The check against measurements used only VASP, with spin–orbit shifts from r²SCAN, so the steps in our DFT code are untested against measurement.", "check_against_measurements": {"summary": "No barrier for electrons was scored against a measurement in this family. Five between dichalcogenides of Mo, W or Pt were missed by 0.07 eV on average (Baranowski 2017, Li 2021, Catanzaro 2023, Zhao 2024, Zhang 2025). The one that was found for another sheet, from MoS₂ into BN, is converted from two measurements for holes that disagree (Xing 2020, Huberich 2026), and the calculation is 1.3 eV under their mean. The barrier for holes failed its check, mostly through doubtful measurements that it missed by up to 2.8 eV, as from WSe₂ into SnS₂ (Zribi 2019). It was 0.4 to 0.5 eV too small into BN from three dichalcogenides (Ulstrup 2019, Sushko 2020, Magorrian 2022), and 0.4 too large from MoSe₂ into PbI₂ (Xiao 2020). From WS₂ into GaS it is 0.97 eV, against 0.58 for stoichiometric GaS and 0.92 for a sulphur-poor film (Lu 2021). The least change below is a guess from those misses. No binding energy was checked.", "properties": {"barrier for electrons": {"bar": "unchecked", "least_change_taken_as_resolved": "0.6 eV"}}, "failed": {"barrier for holes": "an error in a change of 1.12 eV, against a bar of 0.35 and 1.07 for predicting no change, mostly through three doubtful measurements among nine"}}, "first": {"name": "InSe", "formula": "InSe", "structure_type": "like GaSe, with pairs of bonded cations", "edges_against_the_facing_vacuum_eV": {"r2SCAN": {"valence": -6.247, "conduction": -4.191}, "HSE06": {"valence": -6.51, "conduction": -4.098}, "HSE06_with_spin_orbit_shift": {"valence": -6.481, "conduction": -4.092}}, "edges_in_this_cell's_zone": ["0.26 Å⁻¹ from Γ", "Γ"], "gap_eV": 2.388, "least_direct_gap_eV": 2.426, "vacuum_rise_from_far_to_facing_side_eV": 0.0, "before_relaxing": {"symbols": ["Se", "In", "In", "Se"], "cell": [[4.0348, 0.0, 0.0], [-2.0174, 3.494239, 0.0], [0.0, 0.0, 19.238218]], "positions": [[0.0, 2.329493, 7.0], [0.0, 0.0, 8.199109], [0.0, 0.0, 11.039109], [0.0, 2.329493, 12.238218]]}, "relaxed": {"symbols": ["Se", "In", "In", "Se"], "cell": [[4.011502, 0.0, 0.0], [-2.005751, 3.474063, 0.0], [0.0, 0.0, 19.338105]], "positions": [[-0.0, 2.316042, 7.0], [-0.0, 0.0, 8.276036], [-0.0, 0.0, 11.062069], [-0.0, 2.316042, 12.338105]]}}, "second": {"name": "BiTeCl", "formula": "BiTeCl", "structure_type": "octahedra, like CdI₂", "edges_against_the_facing_vacuum_eV": {"r2SCAN": {"valence": -7.133, "conduction": -4.96}, "HSE06": {"valence": -7.416, "conduction": -4.944}, "HSE06_with_spin_orbit_shift": {"valence": -7.183, "conduction": -5.846}}, "edges_in_this_cell's_zone": ["Γ", "Γ"], "gap_eV": 1.337, "least_direct_gap_eV": 1.337, "vacuum_rise_from_far_to_facing_side_eV": 1.3, "before_relaxing": {"symbols": ["Cl", "Bi", "Te"], "cell": [[3.7752, 0.0, 0.0], [-1.8876, 3.269419, 0.0], [0.0, 0.0, 17.550974]], "positions": [[0.0, 2.179613, 7.0], [0.0, 0.0, 8.489593], [1.8876, 1.089806, 10.550974]]}, "relaxed": {"symbols": ["Cl", "Bi", "Te"], "cell": [[4.247868, 0.0, 0.0], [-2.123934, 3.678762, 0.0], [0.0, 0.0, 17.38931]], "positions": [[-0.0, 2.452508, 7.0], [-0.0, 0.0, 8.623537], [2.123934, 1.226254, 10.38931]]}}, "alignment": "type II, with electrons in BiTeCl and holes in InSe, 0.63 eV apart", "barriers_from_first_into_second_eV": {"electron": -1.755, "hole": 0.704}, "stack": {"principal_strains": [[0.0087, 0.0087], [-0.0085, -0.0085]], "spacing_A": 3.298, "rigid_binding_meV_per_A2": 9.93, "rise_of_second_sheet_by_the_dipole_eV": -0.001, "before_relaxing": {"symbols": ["Se", "In", "In", "Se", "Se", "In", "In", "Se", "Se", "In", "In", "Se", "Se", "In", "In", "Se", "Se", "In", "In", "Se", "Se", "In", "In", "Se", "Se", "In", "In", "Se", "Se", "In", "In", "Se", "Se", "In", "In", "Se", "Se", "In", "In", "Se", "Se", "In", "In", "Se", "Se", "In", "In", "Se", "Se", "In", "In", "Se", "Cl", "Bi", "Te", "Cl", "Bi", "Te", "Cl", "Bi", "Te", "Cl", "Bi", "Te", "Cl", "Bi", "Te", "Cl", "Bi", "Te", "Cl", "Bi", "Te", "Cl", "Bi", "Te", "Cl", "Bi", "Te", "Cl", "Bi", "Te", "Cl", "Bi", "Te", "Cl", "Bi", "Te"], "cell": [[14.589903, 0.0, 0.0], [7.294952, 12.635227, 0.0], [0.0, 0.0, 26.003415]], "positions": [[12.906453, 10.043386, 7.0], [11.223002, 11.663287, 8.276036], [11.223002, 11.663287, 11.062069], [12.906453, 10.043386, 12.338105], [16.834504, 9.071445, 7.0], [15.151053, 10.691346, 8.276036], [15.151053, 10.691346, 11.062069], [16.834504, 9.071445, 12.338105], [6.172651, 8.099505, 7.0], [19.079104, 9.719406, 8.276036], [19.079104, 9.719406, 11.062069], [6.172651, 8.099505, 12.338105], [10.100702, 7.127564, 7.0], [8.417252, 8.747465, 8.276036], [8.417252, 8.747465, 11.062069], [10.100702, 7.127564, 12.338105], [14.028753, 6.155623, 7.0], [12.345303, 7.775524, 8.276036], [12.345303, 7.775524, 11.062069], [14.028753, 6.155623, 12.338105], [3.366901, 5.183683, 7.0], [16.273354, 6.803584, 8.276036], [16.273354, 6.803584, 11.062069], [3.366901, 5.183683, 12.338105], [7.294952, 4.211742, 7.0], [5.611501, 5.831643, 8.276036], [5.611501, 5.831643, 11.062069], [7.294952, 4.211742, 12.338105], [11.223002, 3.239802, 7.0], [9.539552, 4.859703, 8.276036], [9.539552, 4.859703, 11.062069], [11.223002, 3.239802, 12.338105], [15.151053, 2.267861, 7.0], [13.467603, 3.887762, 8.276036], [13.467603, 3.887762, 11.062069], [15.151053, 2.267861, 12.338105], [4.489201, 1.295921, 7.0], [2.805751, 2.915822, 8.276036], [2.805751, 2.915822, 11.062069], [4.489201, 1.295921, 12.338105], [8.417252, 0.32398, 7.0], [6.733801, 1.943881, 8.276036], [6.733801, 1.943881, 11.062069], [8.417252, 0.32398, 12.338105], [19.640254, 11.987267, 7.0], [10.661852, 0.971941, 8.276036], [10.661852, 0.971941, 11.062069], [19.640254, 11.987267, 12.338105], [8.978402, 11.015326, 7.0], [0.0, 0.0, 8.276036], [0.0, 0.0, 11.062069], [8.978402, 11.015326, 12.338105], [17.331554, 8.593485, 15.614105], [18.547379, 10.699356, 17.237642], [16.115728, 10.699356, 19.003415], [13.684078, 6.487614, 15.614105], [14.899903, 8.593485, 17.237642], [12.468253, 8.593485, 19.003415], [13.684078, 2.275871, 15.614105], [14.899903, 4.381742, 17.237642], [12.468253, 4.381742, 19.003415], [10.036602, 8.593485, 15.614105], [11.252427, 10.699356, 17.237642], [8.820777, 10.699356, 19.003415], [10.036602, 4.381742, 15.614105], [11.252427, 6.487614, 17.237642], [8.820777, 6.487614, 19.003415], [10.036602, 0.17, 15.614105], [11.252427, 2.275871, 17.237642], [8.820777, 2.275871, 19.003415], [6.389126, 6.487614, 15.614105], [7.604952, 8.593485, 17.237642], [5.173301, 8.593485, 19.003415], [6.389126, 2.275871, 15.614105], [7.604952, 4.381742, 17.237642], [5.173301, 4.381742, 19.003415], [13.684078, 10.699356, 15.614105], [7.604952, 0.17, 17.237642], [5.173301, 0.17, 19.003415], [2.741651, 4.381742, 15.614105], [3.957476, 6.487614, 17.237642], [16.115728, 6.487614, 19.003415], [2.741651, 0.17, 15.614105], [3.957476, 2.275871, 17.237642], [1.525825, 2.275871, 19.003415], [6.389126, 10.699356, 15.614105], [0.31, 0.17, 17.237642], [12.468253, 0.17, 19.003415]]}, "relaxed": {"symbols": ["Se", "In", "In", "Se", "Se", "In", "In", "Se", "Se", "In", "In", "Se", "Se", "In", "In", "Se", "Se", "In", "In", "Se", "Se", "In", "In", "Se", "Se", "In", "In", "Se", "Se", "In", "In", "Se", "Se", "In", "In", "Se", "Se", "In", "In", "Se", "Se", "In", "In", "Se", "Se", "In", "In", "Se", "Se", "In", "In", "Se", "Cl", "Bi", "Te", "Cl", "Bi", "Te", "Cl", "Bi", "Te", "Cl", "Bi", "Te", "Cl", "Bi", "Te", "Cl", "Bi", "Te", "Cl", "Bi", "Te", "Cl", "Bi", "Te", "Cl", "Bi", "Te", "Cl", "Bi", "Te", "Cl", "Bi", "Te", "Cl", "Bi", "Te"], "cell": [[14.589903, 0.0, 0.0], [7.294952, 12.635227, 0.0], [0.0, 0.0, 26.174735]], "positions": [[12.936662, 10.03591, 7.065543], [11.26479, 11.656337, 8.34022], [11.252452, 11.658764, 11.129871], [12.936579, 10.006592, 12.334567], [16.887591, 9.078606, 7.05733], [15.18782, 10.690498, 8.302248], [15.171069, 10.695604, 11.083464], [16.865287, 9.076487, 12.309257], [6.228416, 8.097124, 7.079524], [19.130829, 9.7192, 8.323135], [19.135174, 9.72968, 11.108943], [6.219134, 8.112234, 12.380761], [10.133259, 7.105022, 7.075684], [8.469874, 8.734073, 8.346154], [8.475936, 8.733535, 11.137062], [10.162411, 7.092538, 12.370383], [14.077062, 6.130507, 7.056209], [12.38982, 7.754567, 8.301052], [12.387828, 7.740666, 11.081954], [14.101101, 6.133166, 12.309677], [3.438558, 5.168443, 7.065685], [16.330527, 6.795892, 8.284489], [16.33835, 6.799349, 11.061888], [3.433197, 5.203156, 12.341687], [7.348191, 4.199349, 7.079168], [5.675353, 5.827555, 8.332323], [5.690706, 5.839061, 11.120411], [7.349114, 4.209742, 12.402069], [11.270002, 3.222848, 7.077278], [9.589743, 4.837819, 8.340903], [9.593698, 4.826017, 11.130825], [11.288101, 3.216575, 12.387003], [15.213397, 2.245162, 7.082464], [13.520357, 3.863906, 8.320923], [13.525793, 3.84785, 11.106574], [15.22585, 2.261285, 12.381969], [4.543273, 1.282917, 7.082213], [2.865555, 2.909107, 8.332538], [2.870596, 2.914426, 11.120186], [4.533388, 1.28785, 12.392667], [8.461431, 0.331534, 7.073381], [6.779553, 1.940952, 8.344696], [6.770025, 1.949728, 11.135391], [8.43788, 0.309207, 12.372831], [19.694162, 11.992487, 7.085013], [10.70312, 0.96225, 8.341294], [10.694031, 0.960064, 11.130953], [19.676346, 11.989436, 12.38857], [9.020826, 11.00331, 7.091366], [0.050566, -0.010988, 8.354341], [0.051451, -0.013222, 11.147024], [9.023399, 10.995365, 12.405898], [17.24924, 8.556559, 15.733766], [18.481277, 10.707927, 17.292581], [16.081934, 10.741053, 19.116438], [13.598275, 6.551675, 15.739396], [14.834838, 8.610869, 17.388443], [12.362357, 8.634358, 19.108305], [13.574923, 2.346735, 15.63785], [14.813321, 4.403878, 17.332528], [12.369689, 4.400605, 19.097393], [9.975911, 8.631129, 15.645757], [11.195389, 10.719467, 17.270164], [8.733058, 10.724752, 18.999776], [9.942339, 4.442283, 15.651993], [11.165513, 6.516093, 17.323672], [8.716397, 6.512802, 19.075622], [10.002104, 0.185276, 15.658073], [11.172946, 2.310906, 17.28248], [8.762281, 2.304201, 19.092524], [6.270575, 6.445871, 15.656055], [7.523844, 8.592889, 17.25], [5.122425, 8.607152, 19.070044], [6.344988, 2.271153, 15.644142], [7.527674, 4.387913, 17.297219], [5.106112, 4.355883, 19.095263], [13.690853, 10.713733, 15.705388], [7.558253, 0.19079, 17.314676], [5.107197, 0.182911, 19.06554], [2.622772, 4.377478, 15.692819], [3.877653, 6.477132, 17.344218], [16.044673, 6.477382, 19.142231], [2.696206, 0.190649, 15.608687], [3.895919, 2.281406, 17.275462], [1.450954, 2.250203, 19.039377], [6.308693, 10.67754, 15.611063], [0.23542, 0.189579, 17.210442], [12.423601, 0.197574, 19.027909]]}}, "run_times": ["HSE06 bands of a free sheet in our DFT code, on 12×12 k-points (3 atoms): 20 s on 16 vCPUs (Intel Xeon).", "HSE06 bands of a free sheet with spin–orbit coupling in our DFT code, on 12×12 k-points (3 atoms): 348 s on 16 vCPUs (Intel Xeon).", "r²SCAN bands of a free sheet with spin–orbit coupling in our DFT code, on 24×24 k-points (3 atoms): 67 s on 16 vCPUs (AMD EPYC).", "relaxation in r²SCAN+rVV10, in our DFT code (88 atoms): 96 s on 16 vCPUs (AMD EPYC).", "single point in r²SCAN+rVV10, in our DFT code, 3 runs (36 to 88 atoms): 23 to 47 s each on 16 vCPUs (AMD EPYC)."]}